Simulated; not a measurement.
{"formula": "LiTi2O4", "space_group": "Fd-3m", "property": "relaxed structure and ground state", "method": {"name": "vdW-DF-cx", "program": "VASP 6.6.1", "in_general": "The crystal is relaxed with density functional theory in VASP, a plane-wave PAW code, using vdW-DF-cx, a nonlocal van der Waals functional, with spin. DFT starts from a learned potential's guess (PET-MAD or PET-OMat) where that lies near the starting structure, and from the starting structure too where the guess goes far. A few collinear magnetic orders are tried wherever a moment survives, and the relaxation keeps the starting symmetry unless such an order lowers it. All this is at 0 K, for perfectly ordered crystals, without zero-point energy, spin–orbit coupling or a Hubbard U. VASP gives the energies, forces and stresses, and our own optimiser moves the atoms and the cell, with the stress corrected for the finite cutoff."}, "values": {"volume_Å3_per_atom": 10.49, "density_g_per_cm3": 3.77, "formation_energy_eV_per_atom": -2.985, "band_gap_eV": 0.0, "magnetic_order": "none"}, "structure": {"origin_choice": 2, "cell": {"a": 8.375}, "sites": [["Li", "8a", 0.125, 0.125, 0.125], ["Ti", "16d", 0.5, 0.5, 0.5], ["O", "32e", 0.2623, 0.2623, 0.2623]], "relaxed_in": "vdW-DF-cx", "starting_structure": "a measured one from the Crystallography Open Database", "before_relaxation": {"space_group": "Fd-3m", "origin_choice": 2, "cell": {"a": 8.391}, "sites": [["Li", "8a", 0.125, 0.125, 0.125], ["Ti", "16d", 0.5, 0.5, 0.5], ["O", "32e", 0.265, 0.265, 0.265]]}}, "measured": ["Measured at an unlisted temperature: a = 8.391 Å (Deschanvres et al., Materials Research Bulletin, 1971; COD 1001100). The relaxed volume is 0.6% smaller. In the measured cell, the relaxed fractional coordinates put every atom within 0.04 Å of its measured place."], "notes_on_the_results": {"notes": ["Relaxed LiTi₂O₄: space group Fd-3m, 14 atoms in the primitive cell, 10.49 Å³ per atom, 3.77 g/cm³", "Neighbours: Li has 4 O at 1.99 Å [LiO₄ tetrahedron]. Ti has 6 O at 2.00 Å [TiO₆ octahedron, angles 84 to 96°]. O has 1 Li at 1.99 Å and 3 Ti at 2.00 Å. The shortest Ti–Ti distance is 2.96 Å, Li–Ti 3.47 Å and Li–Li 3.63 Å.", "Formation energy: −2.985 eV per atom, from bcc Li (space group Im-3m), ω-Ti (space group P6/mmm; vdW-DF-cx puts this form 14 meV per atom lower than hcp Ti) and O₂ molecules.", "Magnetism: no moments. No lower state came from starting with parallel or opposed spins.", "Band gap (vdW-DF-cx): none, so it is a metal. The density of states at the Fermi level, averaged over about 0.1 eV, is 0.43 per eV per atom."]}, "run_times": {"this_calculation": ["VASP, vdW-DF-cx single point, 6 runs (14 atoms): from 40 s (5×5×5 k-mesh, light settings) to 1.8 min (3×3×3 k-mesh, spin-polarised, light settings) on 16 vCPUs, summing to 6.7 min.", "VASP, vdW-DF-cx single point, 2 runs (28 atoms, 64 k-points, spin-polarised, light settings): 1.9 to 2.1 min each on 32 vCPUs.", "The learned potential PET-OMat, finite-difference Hessian to precondition DFT's relaxation (14 atoms): 9 s on 4 vCPUs (AMD EPYC).", "VASP, vdW-DF-cx relaxation (14 atoms, 5×5×5 k-mesh, 3 steps): 1.9 min on 16 vCPUs (Intel Xeon).", "VASP, vdW-DF-cx single point with band energies (14 atoms, 7×7×7 k-mesh, bands at 47 k-points): 1.9 min on 16 vCPUs (Intel Xeon).", "Together these used 4.9 vCPU-hours."]}}